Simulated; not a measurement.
{"material": "amorphous La₀.₆Zr₀.₄O₁.₇ on AlGaAs₂", "family": "amorphous insulators on silicon, germanium and other cubic channels", "design": {"channel": "AlGaAs2", "host": "La", "guest": "Zr", "share": 0.4, "nitrogen": 0}, "what": "one periodic stack of amorphous La₀.₆Zr₀.₄O₁.₇ and AlGaAs₂(001), with two interfaces", "formula": "Al24Ga24La26Zr17As40O85", "method": "A stack is periodic, with two abrupt interfaces on AlGaAs₂(001), and has no native oxide, interlayer, hydrogen or fixed charge. Both of the channel's faces end in Al and Ga. The insulator has just enough extra anions to take the electrons of the faces' cut bonds. The channel is an unstrained, ordered cell of eight atoms, and not a random alloy. The insulator was melted and quenched between the faces by the learned potential PET-MAD, with every mass set to 25 u, under restraints that keep the channel whole, its back bonds free of anions, the anions apart and the film unpolarised. Then r²SCAN relaxed it for up to about eight steps at one k-point, with the channel's inner planes held, and lined up the two sides by the potentials at their atoms. The insulator's edges are medians over 6 cells of the glass alone, which PET-MAD quenched and r²SCAN relaxed. They are from PBE0 with 1/ε∞ of exact exchange, in one snapshot of PET-MAD's zero-point and 300 K vibrations. The channel's edges are HSE06's at r²SCAN's lattice, with the valence edge raised as spin–orbit coupling raises r²SCAN's. The code is our DFT code, but for the channel's lattice and spin–orbit shift and the glass's ε∞, which are VASP's.", "check_against_measurements": {"summary": "This method failed its check, against internal photoemission from one group on 12 channels and photoemission from seven groups on silicon. Between channels, a change in the insulator's conduction edge over the channel's valence edge was 0.68 eV off (root mean square), where 0.5 was allowed and predicting no change gives 0.70. A change of insulator was 0.69 eV off for electrons, against 0.64, and 0.87 for holes, against 0.92. Without silica, both were about twice as far off as predicting no change. Against internal photoemission, the conduction edges of insulators other than silica lay 0.5 eV too low on silicon, on average, and 0.5 eV too high on germanium. Barriers for holes were 0.7 eV too high on average, and Al₂O₃'s and HfO₂'s on silicon 0.9 to 2.3 eV too high. Nine of the alloy channels weren't compared, SiGe among them. The channel's gap, which the barrier for electrons subtracts, is unchecked, as are the density, the permittivity and the bonds.", "properties": {}}, "caveats": ["The potential feels no long-range field, and it sets where the ions near the interface end up, and so the interface's dipole. Melting eight pairs again in r²SCAN moved their mean barriers by up to 0.7 eV, and the standard errors leave that out.", "A stack has a gap if r²SCAN gives it over 0.3 eV at its one k-point. The others are averaged in, and the mean is unsound if they are the majority.", "By our own rule, a cell is partly crystallised if its cations' strongest Bragg peak is over half a perfect crystal's. Glassy ones have 0.15 to 0.4 of it, and some lie between.", "The hybrid's gaps of these glasses can miss those of real films by about 2 eV either way. Silica's is 9.9 eV against a measured 8.9 (Afanas'ev and Stesmans, 2000)."], "this_stack": {"electron_barrier_ev": 1.38, "hole_barrier_ev": 2.433, "r2scan_gap_at_one_k_point_ev": 2.193}, "mean_of_all_stacks": {"electron_barrier_ev": 1.336, "hole_barrier_ev": 2.476, "percent_with_a_gap": 100.0}, "partly_crystallised": false, "strongest_bragg_peak_of_the_cations": 0.226, "mean_atom_of_the_channel_faces": {"bonds_to_insulator_anions": 2.0, "bonds_to_insulator_cations": 0.062, "bonds_along_the_face": 0.0, "share_with_under_four_bonds": 0.0}, "largest_force_left_ev_angstrom": 0.185, "quench_ps": 13.8, "structure_from_learned_potential": {"lattice_angstrom": [[11.347, 0.0, 0.0], [0.0, 11.347, 0.0], [0.0, 0.0, 31.485]], "sites_fractional": [["Al", 0.0237, 0.0217, 0.454], ["Ga", 0.2214, 0.2365, 0.4493], ["Al", 0.033, 0.5271, 0.4566], ["Ga", 0.2405, 0.7371, 0.4494], ["Al", 0.5239, 0.0354, 0.4588], ["Ga", 0.7377, 0.2544, 0.4535], ["Al", 0.5076, 0.5181, 0.4428], ["Ga", 0.7305, 0.7439, 0.4492], ["As", 0.12, 0.3833, 0.406], ["As", 0.3772, 0.13, 0.4093], ["As", 0.1302, 0.8827, 0.4073], ["As", 0.3645, 0.6231, 0.4011], ["As", 0.6221, 0.373, 0.4044], ["As", 0.8773, 0.1318, 0.4101], ["As", 0.6196, 0.8894, 0.4091], ["As", 0.8799, 0.626, 0.4109], ["Al", 0.9971, 0.2524, 0.3615], ["Ga", 0.2558, 0.0027, 0.3613], ["Al", 0.0019, 0.7529, 0.3625], ["Ga", 0.2462, 0.4952, 0.3579], ["Al", 0.497, 0.2486, 0.3603], ["Ga", 0.7534, 0.0052, 0.3626], ["Al", 0.4999, 0.7546, 0.3615], ["Ga", 0.7532, 0.5017, 0.3618], ["As", 0.1246, 0.125, 0.3154], ["As", 0.3754, 0.375, 0.3154], ["As", 0.1246, 0.625, 0.3154], ["As", 0.3754, 0.875, 0.3154], ["As", 0.6246, 0.125, 0.3154], ["As", 0.8754, 0.375, 0.3154], ["As", 0.6246, 0.625, 0.3154], ["As", 0.8754, 0.875, 0.3154], ["Al", 0.0, 0.0, 0.2703], ["Ga", 0.25, 0.25, 0.2703], ["Al", 0.0, 0.5, 0.2703], ["Ga", 0.25, 0.75, 0.2703], ["Al", 0.5, 0.0, 0.2703], ["Ga", 0.75, 0.25, 0.2703], ["Al", 0.5, 0.5, 0.2703], ["Ga", 0.75, 0.75, 0.2703], ["As", 0.1246, 0.375, 0.2252], ["As", 0.3754, 0.125, 0.2252], ["As", 0.1246, 0.875, 0.2252], ["As", 0.3754, 0.625, 0.2252], ["As", 0.6246, 0.375, 0.2252], ["As", 0.8754, 0.125, 0.2252], ["As", 0.6246, 0.875, 0.2252], ["As", 0.8754, 0.625, 0.2252], ["Al", 0.0, 0.25, 0.1802], ["Ga", 0.25, 0.0, 0.1802], ["Al", 0.0, 0.75, 0.1802], ["Ga", 0.25, 0.5, 0.1802], ["Al", 0.5, 0.25, 0.1802], ["Ga", 0.75, 0.0, 0.1802], ["Al", 0.5, 0.75, 0.1802], ["Ga", 0.75, 0.5, 0.1802], ["As", 0.1246, 0.125, 0.1351], ["As", 0.3754, 0.375, 0.1351], ["As", 0.1246, 0.625, 0.1351], ["As", 0.3754, 0.875, 0.1351], ["As", 0.6246, 0.125, 0.1351], ["As", 0.8754, 0.375, 0.1351], ["As", 0.6246, 0.625, 0.1351], ["As", 0.8754, 0.875, 0.1351], ["Al", 0.9985, 0.0005, 0.0914], ["Ga", 0.2506, 0.2483, 0.0887], ["Al", 0.0038, 0.4965, 0.0893], ["Ga", 0.2534, 0.7463, 0.0908], ["Al", 0.4995, 0.9985, 0.0872], ["Ga", 0.7498, 0.2484, 0.0899], ["Al", 0.5026, 0.4967, 0.0913], ["Ga", 0.7468, 0.7534, 0.0883], ["As", 0.126, 0.3735, 0.041], ["As", 0.3707, 0.1219, 0.0415], ["As", 0.1265, 0.8756, 0.0479], ["As", 0.3794, 0.6181, 0.0458], ["As", 0.6191, 0.3678, 0.0448], ["As", 0.8739, 0.1216, 0.045], ["As", 0.6207, 0.8748, 0.0388], ["As", 0.8778, 0.6221, 0.0452], ["Al", 0.0137, 0.2238, 0.9995], ["Ga", 0.2146, 0.022, 0.9997], ["Al", 0.9854, 0.7721, 0.0044], ["Ga", 0.2872, 0.4702, 0.9986], ["Al", 0.4794, 0.2626, 0.9967], ["Ga", 0.7736, 0.9828, 0.9969], ["Al", 0.5157, 0.7174, 0.9969], ["Ga", 0.7295, 0.5128, 0.0051], ["Zr", 0.5912, 0.6274, 0.5201], ["O", 0.6251, 0.571, 0.6353], ["La", 0.3463, 0.0925, 0.7896], ["O", 0.7364, 0.9487, 0.8428], ["O", 0.6244, 0.6206, 0.9801], ["O", 0.9399, 0.6322, 0.5533], ["O", 0.7276, 0.7534, 0.5092], ["O", 0.9032, 0.77, 0.8243], ["O", 0.683, 0.9546, 0.5904], ["La", 0.7517, 0.7546, 0.5985], ["O", 0.1814, 0.8809, 0.6555], ["O", 0.6954, 0.7718, 0.6714], ["O", 0.8784, 0.3899, 0.5947], ["La", 0.0364, 0.1946, 0.8969], ["O", 0.614, 0.1419, 0.868], ["O", 0.4293, 0.971, 0.616], ["La", 0.5894, 0.9425, 0.9024], ["Zr", 0.8722, 0.4568, 0.5379], ["La", 0.2621, 0.5232, 0.5249], ["O", 0.5499, 0.1933, 0.9544], ["O", 0.0629, 0.8376, 0.7415], ["La", 0.282, 0.0691, 0.6589], ["O", 0.2294, 0.1542, 0.8813], ["O", 0.3382, 0.9324, 0.7226], ["O", 0.2406, 0.6503, 0.6792], ["O", 0.1101, 0.653, 0.4772], ["Zr", 0.6933, 0.1016, 0.8133], ["O", 0.9203, 0.1501, 0.5671], ["O", 0.256, 0.6391, 0.5839], ["La", 0.7324, 0.2498, 0.9233], ["O", 0.907, 0.4479, 0.7851], ["O", 0.5577, 0.0686, 0.7728], ["O", 0.1176, 0.1277, 0.477], ["O", 0.5301, 0.4949, 0.7398], ["La", 0.3552, 0.8766, 0.5485], ["O", 0.4044, 0.2745, 0.8212], ["O", 0.0348, 0.4699, 0.6886], ["Zr", 0.2355, 0.9744, 0.8858], ["O", 0.5991, 0.3874, 0.8857], ["O", 0.408, 0.0119, 0.8795], ["La", 0.2128, 0.4154, 0.8277], ["O", 0.1106, 0.1262, 0.9752], ["O", 0.0246, 0.4428, 0.5034], ["O", 0.0918, 0.3899, 0.8887], ["Zr", 0.5778, 0.0708, 0.6203], ["Zr", 0.1407, 0.3007, 0.7222], ["O", 0.5306, 0.7971, 0.8362], ["O", 0.7053, 0.5311, 0.552], ["O", 0.043, 0.9769, 0.8785], ["O", 0.6104, 0.6285, 0.4544], ["Zr", 0.9104, 0.2571, 0.793], ["La", 0.786, 0.0446, 0.5352], ["La", 0.9258, 0.1878, 0.6392], ["La", 0.8701, 0.8248, 0.7052], ["La", 0.5628, 0.4251, 0.8129], ["O", 0.1294, 0.848, 0.5574], ["Zr", 0.3337, 0.3364, 0.6207], ["O", 0.6039, 0.0365, 0.6838], ["O", 0.5184, 0.7292, 0.5642], ["O", 0.9448, 0.2859, 0.9551], ["La", 0.0912, 0.58, 0.6273], ["O", 0.9464, 0.9306, 0.4892], ["O", 0.3909, 0.53, 0.8298], ["La", 0.4263, 0.2322, 0.8947], ["O", 0.729, 0.4184, 0.6913], ["O", 0.6065, 0.1904, 0.5718], ["O", 0.2253, 0.5625, 0.955], ["La", 0.4625, 0.246, 0.5244], ["O", 0.3213, 0.1951, 0.5787], ["O", 0.1868, 0.4039, 0.5851], ["O", 0.3055, 0.6951, 0.7572], ["O", 0.9016, 0.8749, 0.5701], ["La", 0.4215, 0.6395, 0.6248], ["La", 0.0166, 0.9406, 0.8041], ["La", 0.3405, 0.7234, 0.828], ["O", 0.4835, 0.683, 0.6964], ["O", 0.819, 0.6197, 0.7214], ["La", 0.1263, 0.2167, 0.5501], ["O", 0.7236, 0.2052, 0.6477], ["Zr", 0.2169, 0.8028, 0.7135], ["O", 0.9638, 0.7464, 0.6422], ["O", 0.4442, 0.0157, 0.5057], ["O", 0.2713, 0.3085, 0.4997], ["Zr", 0.2482, 0.7413, 0.9487], ["O", 0.3748, 0.4665, 0.665], ["O", 0.0544, 0.7254, 0.9571], ["O", 0.9048, 0.6004, 0.891], ["O", 0.788, 0.3332, 0.5015], ["O", 0.7065, 0.8218, 0.7606], ["O", 0.087, 0.2572, 0.7976], ["Zr", 0.0383, 0.9112, 0.6167], ["O", 0.8803, 0.8644, 0.9824], ["Zr", 0.996, 0.7862, 0.5255], ["O", 0.1893, 0.2719, 0.6621], ["Zr", 0.931, 0.5938, 0.8284], ["O", 0.4276, 0.7591, 0.954], ["La", 0.9074, 0.8339, 0.9084], ["O", 0.9524, 0.2739, 0.724], ["O", 0.3305, 0.7369, 0.4978], ["La", 0.5445, 0.8807, 0.7204], ["O", 0.4705, 0.4941, 0.4969], ["O", 0.1126, 0.0759, 0.6111], ["O", 0.4632, 0.2219, 0.6524], ["O", 0.7134, 0.2666, 0.7802], ["O", 0.3788, 0.3578, 0.9724], ["La", 0.6783, 0.5746, 0.9068], ["La", 0.6592, 0.3773, 0.6095], ["O", 0.1022, 0.5909, 0.8247], ["Zr", 0.6476, 0.5956, 0.6967], ["O", 0.9229, 0.9871, 0.6577], ["La", 0.0141, 0.4964, 0.9419], ["O", 0.8587, 0.2306, 0.8549], ["O", 0.2343, 0.7774, 0.8893], ["O", 0.6322, 0.1386, 0.4766], ["O", 0.4517, 0.4171, 0.5814], ["O", 0.7218, 0.5958, 0.8285], ["O", 0.753, 0.031, 0.9408], ["O", 0.7161, 0.775, 0.8966], ["O", 0.2402, 0.93, 0.9514], ["O", 0.2342, 0.1554, 0.7335], ["La", 0.6166, 0.2275, 0.7108], ["O", 0.244, 0.4262, 0.7486], ["Zr", 0.7012, 0.7776, 0.8218], ["Zr", 0.3588, 0.5492, 0.7228], ["Zr", 0.8869, 0.4562, 0.7197], ["O", 0.2272, 0.9397, 0.82], ["O", 0.7862, 0.4584, 0.9528], ["O", 0.8709, 0.0813, 0.7845]]}, "structure_after_r2scan": {"lattice_angstrom": [[11.347, 0.0, 0.0], [0.0, 11.347, 0.0], [0.0, 0.0, 31.485]], "sites_fractional": [["Al", 0.0218, 0.0206, 0.4525], ["Ga", 0.2209, 0.2347, 0.4488], ["Al", 0.035, 0.525, 0.4561], ["Ga", 0.2431, 0.7348, 0.4487], ["Al", 0.523, 0.0333, 0.4563], ["Ga", 0.7353, 0.2526, 0.4529], ["Al", 0.5098, 0.5186, 0.4417], ["Ga", 0.7307, 0.745, 0.4485], ["As", 0.121, 0.3819, 0.4052], ["As", 0.3758, 0.1295, 0.4081], ["As", 0.1319, 0.8812, 0.4072], ["As", 0.3651, 0.6222, 0.4001], ["As", 0.622, 0.3721, 0.4035], ["As", 0.8761, 0.1321, 0.4093], ["As", 0.6199, 0.8877, 0.4077], ["As", 0.8807, 0.6262, 0.4111], ["Al", 0.9972, 0.2521, 0.3613], ["Ga", 0.2555, 0.0021, 0.3609], ["Al", 0.0026, 0.7527, 0.3627], ["Ga", 0.2461, 0.4945, 0.3576], ["Al", 0.4965, 0.2484, 0.3599], ["Ga", 0.7534, 0.0051, 0.3622], ["Al", 0.5001, 0.7538, 0.3611], ["Ga", 0.7537, 0.502, 0.3621], ["As", 0.1246, 0.125, 0.3154], ["As", 0.3754, 0.375, 0.3154], ["As", 0.1246, 0.625, 0.3154], ["As", 0.3754, 0.875, 0.3154], ["As", 0.6246, 0.125, 0.3154], ["As", 0.8754, 0.375, 0.3154], ["As", 0.6246, 0.625, 0.3154], ["As", 0.8754, 0.875, 0.3154], ["Al", 0.0, 0.0, 0.2703], ["Ga", 0.25, 0.25, 0.2703], ["Al", 0.0, 0.5, 0.2703], ["Ga", 0.25, 0.75, 0.2703], ["Al", 0.5, 0.0, 0.2703], ["Ga", 0.75, 0.25, 0.2703], ["Al", 0.5, 0.5, 0.2703], ["Ga", 0.75, 0.75, 0.2703], ["As", 0.1246, 0.375, 0.2252], ["As", 0.3754, 0.125, 0.2252], ["As", 0.1246, 0.875, 0.2252], ["As", 0.3754, 0.625, 0.2252], ["As", 0.6246, 0.375, 0.2252], ["As", 0.8754, 0.125, 0.2252], ["As", 0.6246, 0.875, 0.2252], ["As", 0.8754, 0.625, 0.2252], ["Al", 0.0, 0.25, 0.1802], ["Ga", 0.25, 0.0, 0.1802], ["Al", 0.0, 0.75, 0.1802], ["Ga", 0.25, 0.5, 0.1802], ["Al", 0.5, 0.25, 0.1802], ["Ga", 0.75, 0.0, 0.1802], ["Al", 0.5, 0.75, 0.1802], ["Ga", 0.75, 0.5, 0.1802], ["As", 0.1246, 0.125, 0.1351], ["As", 0.3754, 0.375, 0.1351], ["As", 0.1246, 0.625, 0.1351], ["As", 0.3754, 0.875, 0.1351], ["As", 0.6246, 0.125, 0.1351], ["As", 0.8754, 0.375, 0.1351], ["As", 0.6246, 0.625, 0.1351], ["As", 0.8754, 0.875, 0.1351], ["Al", 0.9994, 0.0, 0.091], ["Ga", 0.2512, 0.2476, 0.0889], ["Al", 0.0043, 0.4966, 0.0892], ["Ga", 0.2538, 0.7459, 0.0907], ["Al", 0.5001, 0.9982, 0.0874], ["Ga", 0.7504, 0.2483, 0.0901], ["Al", 0.504, 0.4954, 0.091], ["Ga", 0.7481, 0.7531, 0.0882], ["As", 0.1282, 0.3734, 0.0418], ["As", 0.3708, 0.1204, 0.042], ["As", 0.1269, 0.8745, 0.0476], ["As", 0.381, 0.6185, 0.0467], ["As", 0.6208, 0.3661, 0.0446], ["As", 0.8776, 0.1255, 0.045], ["As", 0.6232, 0.8763, 0.039], ["As", 0.8797, 0.623, 0.045], ["Al", 0.0179, 0.2266, 0.9985], ["Ga", 0.2156, 0.0205, 0.9993], ["Al", 0.9867, 0.7725, 0.003], ["Ga", 0.2891, 0.4701, 0.9995], ["Al", 0.4802, 0.2593, 0.9971], ["Ga", 0.7789, 0.9862, 0.9978], ["Al", 0.5174, 0.7181, 0.998], ["Ga", 0.731, 0.5132, 0.005], ["Zr", 0.5897, 0.6305, 0.5189], ["O", 0.6127, 0.5549, 0.6352], ["La", 0.3396, 0.1022, 0.792], ["O", 0.7164, 0.9583, 0.8445], ["O", 0.6261, 0.6219, 0.9811], ["O", 0.935, 0.6324, 0.5477], ["O", 0.7206, 0.7612, 0.5079], ["O", 0.9007, 0.7813, 0.8272], ["O", 0.6856, 0.9442, 0.592], ["La", 0.759, 0.7443, 0.5969], ["O", 0.1801, 0.878, 0.6548], ["O", 0.6956, 0.7548, 0.6704], ["O", 0.8779, 0.387, 0.5924], ["La", 0.0509, 0.2006, 0.8951], ["O", 0.6069, 0.1563, 0.8692], ["O", 0.4285, 0.9662, 0.6142], ["La", 0.5892, 0.9634, 0.9079], ["Zr", 0.8703, 0.4566, 0.5361], ["La", 0.268, 0.5185, 0.5246], ["O", 0.5479, 0.1893, 0.9541], ["O", 0.059, 0.8407, 0.741], ["La", 0.2838, 0.0637, 0.658], ["O", 0.2464, 0.1461, 0.884], ["O", 0.3379, 0.9276, 0.7223], ["O", 0.2414, 0.653, 0.678], ["O", 0.1139, 0.6502, 0.4761], ["Zr", 0.6818, 0.1118, 0.8137], ["O", 0.9146, 0.1446, 0.5655], ["O", 0.2624, 0.6363, 0.5834], ["La", 0.7382, 0.2593, 0.9236], ["O", 0.9095, 0.4501, 0.7868], ["O", 0.5486, 0.0807, 0.7728], ["O", 0.1162, 0.126, 0.4756], ["O", 0.5242, 0.4745, 0.7357], ["La", 0.3541, 0.8755, 0.5471], ["O", 0.3989, 0.2868, 0.8227], ["O", 0.0337, 0.4633, 0.6878], ["Zr", 0.2391, 0.9685, 0.885], ["O", 0.5937, 0.4009, 0.8862], ["O", 0.4124, 0.9803, 0.8726], ["La", 0.2111, 0.4288, 0.8256], ["O", 0.1147, 0.1274, 0.9754], ["O", 0.0238, 0.4381, 0.5019], ["O", 0.1175, 0.3944, 0.8917], ["Zr", 0.5815, 0.0602, 0.6215], ["Zr", 0.1403, 0.3022, 0.7169], ["O", 0.5314, 0.7957, 0.802], ["O", 0.7051, 0.5365, 0.5513], ["O", 0.0438, 0.9776, 0.8789], ["O", 0.6138, 0.6276, 0.4528], ["Zr", 0.9101, 0.2634, 0.7987], ["La", 0.7801, 0.0344, 0.5347], ["La", 0.9221, 0.1764, 0.6375], ["La", 0.872, 0.814, 0.7031], ["La", 0.5618, 0.4339, 0.8117], ["O", 0.1322, 0.8462, 0.5551], ["Zr", 0.3353, 0.3326, 0.619], ["O", 0.5908, 0.0327, 0.6854], ["O", 0.5181, 0.7275, 0.5643], ["O", 0.9523, 0.2903, 0.954], ["La", 0.1012, 0.5732, 0.6273], ["O", 0.944, 0.9264, 0.4863], ["O", 0.39, 0.5417, 0.8278], ["La", 0.4256, 0.256, 0.8964], ["O", 0.7343, 0.4096, 0.69], ["O", 0.6084, 0.1761, 0.5711], ["O", 0.226, 0.5645, 0.9574], ["La", 0.4597, 0.2332, 0.5249], ["O", 0.3146, 0.187, 0.578], ["O", 0.1877, 0.4016, 0.583], ["O", 0.2907, 0.6856, 0.7564], ["O", 0.9042, 0.8706, 0.5677], ["La", 0.4227, 0.6527, 0.6266], ["La", 0.0128, 0.9499, 0.8028], ["La", 0.3444, 0.7373, 0.8235], ["O", 0.4854, 0.6766, 0.7], ["O", 0.8138, 0.6103, 0.7238], ["La", 0.1229, 0.216, 0.5496], ["O", 0.7196, 0.1947, 0.6471], ["Zr", 0.2141, 0.8035, 0.7139], ["O", 0.9656, 0.7355, 0.6381], ["O", 0.4438, 0.0124, 0.5032], ["O", 0.2727, 0.3057, 0.4985], ["Zr", 0.2516, 0.7414, 0.948], ["O", 0.3597, 0.4691, 0.6615], ["O", 0.0551, 0.7291, 0.9554], ["O", 0.9003, 0.6047, 0.8907], ["O", 0.7823, 0.336, 0.4999], ["O", 0.7381, 0.8493, 0.7602], ["O", 0.0796, 0.2428, 0.8127], ["Zr", 0.0401, 0.9052, 0.6147], ["O", 0.8788, 0.8638, 0.9824], ["Zr", 0.9988, 0.7845, 0.5226], ["O", 0.1847, 0.2651, 0.6581], ["Zr", 0.9244, 0.6024, 0.8279], ["O", 0.4294, 0.7602, 0.9554], ["La", 0.9029, 0.8417, 0.9075], ["O", 0.9607, 0.2725, 0.7288], ["O", 0.3363, 0.7348, 0.4961], ["La", 0.5477, 0.8753, 0.7275], ["O", 0.4717, 0.4969, 0.4955], ["O", 0.1084, 0.0702, 0.6096], ["O", 0.4594, 0.2219, 0.6515], ["O", 0.7075, 0.2751, 0.782], ["O", 0.3825, 0.3586, 0.9731], ["La", 0.68, 0.5815, 0.9071], ["La", 0.6605, 0.3676, 0.6069], ["O", 0.0945, 0.5975, 0.8247], ["Zr", 0.6464, 0.5833, 0.6955], ["O", 0.9212, 0.9778, 0.6555], ["La", 0.0186, 0.5002, 0.9404], ["O", 0.8589, 0.2507, 0.8608], ["O", 0.2413, 0.7735, 0.8883], ["O", 0.632, 0.1344, 0.4747], ["O", 0.4529, 0.3989, 0.5775], ["O", 0.7192, 0.6067, 0.8271], ["O", 0.7624, 0.0379, 0.9417], ["O", 0.6976, 0.7836, 0.8931], ["O", 0.2436, 0.929, 0.951], ["O", 0.2292, 0.1586, 0.7339], ["La", 0.608, 0.2276, 0.7107], ["O", 0.2408, 0.4227, 0.747], ["Zr", 0.7016, 0.7905, 0.8194], ["Zr", 0.355, 0.5459, 0.721], ["Zr", 0.8871, 0.449, 0.7207], ["O", 0.221, 0.9427, 0.8185], ["O", 0.7873, 0.4598, 0.9529], ["O", 0.862, 0.0917, 0.7908]]}, "definitions": "The barrier for holes is the channel's valence edge less the insulator's, and that for electrons is the insulator's conduction edge less the channel's. By our own rule, the glass's valence edge passes over one filled level for every 20 anions, which in oxides usually puts it 0.2 to 0.7 eV under the highest, and with nitrogen can put it further. Its conduction edge passes over up to as many empty levels that are spread over fewer than ten atoms.", "run_times": ["r²SCAN and HSE06 on the channel's crystal in our DFT code (8 atoms): 41 s on 16 vCPUs (AMD EPYC).", "melt, quench and vibrations of the glass with PET-MAD, 6 runs (100 atoms): 2,197 to 2,716 s each on 4 vCPUs (AMD EPYC).", "r²SCAN relaxation of the glass in our DFT code, 6 runs (100 atoms): 167 to 1,066 s each on 16 vCPUs (AMD EPYC, Intel Xeon).", "levels of the glass in our DFT code, once with HSE06 and twice with dielectric-dependent PBE0, 6 runs (100 atoms): 274 to 711 s each on 16 vCPUs (AMD EPYC, Intel Xeon).", "melt and quench of the insulator on the channel with PET-MAD, 10 runs (216 atoms): 861 to 2,227 s each on 16 vCPUs (AMD EPYC, Intel Xeon).", "r²SCAN relaxation of the stack in our DFT code, 10 runs (216 atoms): 243 to 708 s each on 16 vCPUs (Intel Xeon)."]}